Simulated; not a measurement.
{"formula": "Rb2PaCl6", "space_group": "P-3m1", "property": "magnetic ground state among collinear orders", "method": {"name": "r²SCAN+rVV10", "program": "dft", "known_error": "On compounds of Ce, Yb and the actinides in our tests, it told rightly whether a magnet has a net moment or is an antiferromagnet in 29 of 41, and gave moments to 30 of 43 that have no magnetic order. Its competing phases and elements may have used any of our builds. Put on one zero, their energies agreed within 0.13 meV per atom in nine of ten, but about one magnetic run in fifty ended in another state."}, "notes": ["The moments are spins alone, and a site's is that within a sphere whose radius is about 0.4 of its atom's shortest bond.", "The values with spin–orbit coupling rest on a further run, with no atom moved and the spins started along c. All the others leave it out.", "Few compounds of Pa have been made, so a missing competing phase is likelier than usual.", "A partly filled 5f shell has several states in r²SCAN, and a calculation can end in one that is up to 0.1 eV per atom above the lowest, with another gap and another ranking of the magnetic orders.", "The moments on protactinium are the spins alone, without the orbital moment, which opposes the spin and is usually as large or larger. The real moments on protactinium, and their order, may be quite different, or they may vanish.", "r²SCAN puts the filled 5f levels of protactinium too high and the empty ones too low, so the real gap may be much wider than r²SCAN's, as it was by 1.5 to 2 eV in our tests of three dioxides.", "With spin–orbit coupling a gap in r²SCAN+rVV10 is usually too narrow, so it needn't be nearer the real one than the gap without."], "caution": "Some of these results are doubtful; see the notes after them.", "structure": {"cell": {"a": 7.344, "c": 5.799}, "sites": [["Rb", "2d", "1/3", "2/3", 0.2591], ["Pa", "1a", 0, 0, 0], ["Cl", "6i", 0.1737, 0.8263, 0.7512]], "relaxed_in": "r²SCAN+rVV10", "starting_structure": "a calculated one, made by putting other elements into a structure from the Materials Project or the Crystallography Open Database and relaxing it with the learned potential PET-OMat"}, "values": {"magnetic_order": "ferromagnetic", "kind_of_order_is_decided_in_this_method": false, "net_moment_μB_per_formula_unit": 1.0, "magnetisation_T": 0.043, "site_moments_μB": {"Pa": 0.92}, "with_spin_orbit": {"sizes_of_spin_moments_μB": {"Pa": 0.85}, "net_spin_moment_μB_per_formula_unit": 0.94}, "without_it_on_the_same_k_points": {"sizes_of_spin_moments_μB": {"Pa": 0.92}, "net_spin_moment_μB_per_formula_unit": 1.0}, "list_of_orders": [{"order": "spins opposed in all of the Pa–Pa pairs at 5.80 Å and 2/3 at 7.34 Å", "energy_meV_per_magnetic_atom": -0.1}, {"order": "spins opposed in none of the Pa–Pa pairs at 5.80 Å and 2/3 at 7.34 Å", "energy_meV_per_magnetic_atom": -0.1}, {"order": "spins opposed in all of the Pa–Pa pairs at 5.80 Å and none at 7.34 Å", "energy_meV_per_magnetic_atom": 0.0}, {"order": "parallel spins", "energy_meV_per_magnetic_atom": 0}]}, "ground_state": {"method": "r²SCAN+rVV10", "program": "dft", "energy_above_hull_meV_per_atom": 0}, "notes_on_the_results": {"notes": ["By their coarse meshes of k-points, the list's energies can be several meV off.", "The lowest orders that were compared lie within 1 meV per magnetic atom of each other, so in this method the crystal would order only below about 10 K, if at all, unless other pairs of spins couple more strongly.", "The magnetic order is undecided, since the lowest states are too close to rank with confidence. One of them has opposed spins and no net moment, and the values are for another.", "No state is clearly lower than this one, of those found from five collinear starts. The list's distances and energies, per Pa, are from rougher runs with fewer k-points, on the structure relaxed from parallel spins. With the full k-points, and relaxed only where that promised a gain, the best other state lies 0.1 meV per Pa lower. That is so slight that parallel spins are shown by convention. The gap depends on the order: in r²SCAN+rVV10 and on the same k-points, another state, with opposed spins and no net moment, has a gap that is 0.05 eV wider. The list leaves out the state without moments, which lies at +595."]}}